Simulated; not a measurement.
{"conductor": "NbSi2 (C40)", "space_group": "P6_222 (180)", "shape": "a free-standing wire along [0001]", "atoms_in_the_bare_cut's_repeat": "Nb12Si24", "nominal_diameter_nm_at_r²SCAN's_lattice": 1.01, "series": ["The wires of NbSi2 (C40) along [0001]"], "about": "The ballistic conductance counts the channels that are open along the current, with the atoms at rest. It's the most that this perfect periodic structure could pass, with ideal contacts, and isn't a resistivity: a real line conducts far less once it's longer than a mean free path, and roughness can scatter its surface's states most.", "method": "Plane-wave PAW DFT in VASP, in r²SCAN, PBEsol, RPBE and PBEsol+SOC, at 450 eV, with the datasets Si and Nb_pv, about 11 Å of vacuum and no dipole correction. The structure is r²SCAN's, and in PBEsol and RPBE it's scaled evenly to that method's own bulk volume, without being relaxed again. PBEsol+SOC adds spin–orbit coupling to PBEsol's converged potential, without further self-consistency. The self-consistent run, which gives the work function, has a Gaussian smearing of 0.06 eV, and k-points that span 60 Å or more. In its fixed potential we took the bands and their slopes at 30 k-points in r²SCAN, on a mesh that is 3 times as fine near the Fermi level. Our own script then continued each level linearly across its cell of that mesh, found the chemical potential at 300 K, and averaged the number of open channels over the electrons' energies. The bulk's values are calculated likewise, along the same direction. The nominal diameter and cross-section are those of a cylinder that holds the conductor's atoms at the bulk's mean volume for an atom. The excess energy is at 0 K, over as much of the bulk crystal as its atoms make. 1 fΩ m² is 10⁻¹⁵ Ω m², and one quantum is 77.5 µS.", "structure_found_by": "Of the round cuts of about this diameter through the crystal, we took the one that breaks the fewest bonds for its girth and keeps near the formula, by a count of bonds and not by DFT. It keeps r²SCAN's bulk lattice along its axis, in the shortest repeat. PBEsol relaxed all its atoms, both as cut and from a shaken start with no symmetry. The shaken one ended no lower, to within 10 meV, so r²SCAN then relaxed the other. Longer repeats and other packings weren't searched, so it needn't be the lowest form, and a real wire might reconstruct or break up. r²SCAN's relaxation has 0.1 eV of smearing, and k-points that span 80 Å or more. With those it also tried a start with parallel moments and one with mixed signs. The cell is 0.007 eV lower with moments, so it was relaxed again with them, and the other methods start from those. Each method's final run also started from larger moments, whose state is taken, with no further relaxation, if it's over 3 meV lower. Another magnetic order may be lower still.", "tests": "Our sums gave free electrons' exact conductance within 1% in one, two and three dimensions, but they can miscount at a node or a small gap, usually upwards, unless the mesh there is very fine. Several metals' bulk conductances are within about 1% of those that a second code, our DFT code, gave by another method, and CoSi's and CuAl2's within 3%. A finer mesh moved most tested bulks' by at most about 1%. In six wires, of Cu, Ru, Mo, NiAl, CoSi and NbAs, a cutoff of 600 eV, 5 Å more vacuum or denser k-points in the self-consistent run moved r²SCAN's conductance by at most 1.3%, its excess energy by 0.2% and its work function by 0.09 eV (2%). Two other settings matter more. ", "lab_check": "The conductance hasn't been checked against measurements. The work functions missed our check, on 24 clean faces of ten elements, in films of 1.5 nm or more, against Derry, Kern and Worth's recommended values (as arXiv:1902.07811 quotes them). On average r²SCAN's were 0.28 eV (5.9%) off, PBEsol's 0.20 eV (4.2%) and RPBE's 0.41 eV (8.7%), mostly too low, where our mark was 5%. Their changes between faces were 38 to 43% off, against a mark of 35%, though about 89% had the right sign.", "doubts": ["Some of these results are doubtful; see the notes after them."], "results": {"r²SCAN": {"ballistic_conductance_along": {"[0001]": {"in_quanta_of_2e2_over_h": 3.24, "per_area_of_the_cross_section_per_fOhm_m2": 0.314, "the_bulk's_per_fOhm_m2": 0.338, "over_the_bulk's": 0.928, "quanta_with_the_chemical_potential_shifted_by_eV": {"-0.2": 2.61, "-0.1": 2.87, "+0.1": 3.73, "+0.2": 3.43}, "percent_in_the_up_spin": 54, "conductivity_over_the_bulk's_if_all_states_had_one_lifetime": 0.356}}, "density_of_states_at_the_chemical_potential_per_eV_and_atom_of_the_conductor": 0.431, "the_bulk's_density_of_states": 0.327, "work_function_eV": 4.15, "excess_energy_eV_per_atom": 0.777, "excess_energy_per_nominal_surface_J_m2": 2.15, "moments_in_the_atoms'_spheres_muB": {"least": -0.01, "most": 0.25, "sum": 1.07}}, "PBEsol": {"lengths_scaled_by": 0.9958, "ballistic_conductance_along": {"[0001]": {"in_quanta_of_2e2_over_h": 3.37, "per_area_of_the_cross_section_per_fOhm_m2": 0.329, "the_bulk's_per_fOhm_m2": 0.351, "over_the_bulk's": 0.937, "quanta_with_the_chemical_potential_shifted_by_eV": {"-0.2": 2.85, "-0.1": 2.5, "+0.1": 3.68, "+0.2": 3.25}, "conductivity_over_the_bulk's_if_all_states_had_one_lifetime": 0.312}}, "density_of_states_at_the_chemical_potential_per_eV_and_atom_of_the_conductor": 0.695, "the_bulk's_density_of_states": 0.353, "work_function_eV": 4.18, "excess_energy_eV_per_atom": 0.857, "excess_energy_per_nominal_surface_J_m2": 2.39, "moments_in_the_atoms'_spheres_muB": "none"}, "RPBE": {"lengths_scaled_by": 1.0076, "ballistic_conductance_along": {"[0001]": {"in_quanta_of_2e2_over_h": 3.41, "per_area_of_the_cross_section_per_fOhm_m2": 0.325, "the_bulk's_per_fOhm_m2": 0.34, "over_the_bulk's": 0.956, "quanta_with_the_chemical_potential_shifted_by_eV": {"-0.2": 2.69, "-0.1": 2.48, "+0.1": 3.82, "+0.2": 3.2}, "conductivity_over_the_bulk's_if_all_states_had_one_lifetime": 0.31}}, "density_of_states_at_the_chemical_potential_per_eV_and_atom_of_the_conductor": 0.722, "the_bulk's_density_of_states": 0.365, "work_function_eV": 4.05, "excess_energy_eV_per_atom": 0.697, "excess_energy_per_nominal_surface_J_m2": 1.89, "moments_in_the_atoms'_spheres_muB": "none"}, "PBEsol+SOC": {"lengths_scaled_by": 0.9958, "ballistic_conductance_along": {"[0001]": {"in_quanta_of_2e2_over_h": 3.44, "per_area_of_the_cross_section_per_fOhm_m2": 0.336, "the_bulk's_per_fOhm_m2": 0.351, "over_the_bulk's": 0.959, "quanta_with_the_chemical_potential_shifted_by_eV": {"-0.2": 2.8, "-0.1": 2.52, "+0.1": 3.78, "+0.2": 3.26}, "conductivity_over_the_bulk's_if_all_states_had_one_lifetime": 0.308}}, "density_of_states_at_the_chemical_potential_per_eV_and_atom_of_the_conductor": 0.673, "the_bulk's_density_of_states": 0.354}}, "agreement_on_the_conductance_per_area": {"[0001]": {"range_across_methods_as_percent_of_their_mean": 7, "it_is": "below the bulk's in every method"}}, "inside_the_wire": {"about": "In r²SCAN. The shares of the conductance along [0001] weigh each state by its projections on the atoms' spheres, which favour d orbitals.", "a_bond_joins_atoms_of_the_ideal_cut_within_A": 3.14, "percent_of_the_bulk's_bonds_lost": 27, "mean_change_in_a_bond's_length_percent": -0.4, "widest_distance_across_between_nuclei_A": 9.3, "percent_of_atoms_that_lost_a_bond": 75, "percent_of_the_conductance_on_those": 86}, "structure_in_r²SCAN": {"repeat_A": [[6.5891, 0.0, 0.0]], "currents'_directions": {"[0001]": [1.0, 0.0, 0.0]}, "atoms_A": [["Si", 1.113, 4.297, 9.204], ["Si", 5.476, 5.481, 9.887], ["Si", 3.288, 6.631, 9.154], ["Si", 3.302, 4.357, 7.841], ["Si", 1.093, 6.559, 7.862], ["Si", 5.496, 5.512, 7.258], ["Nb", 3.295, 4.298, 10.569], ["Nb", 5.497, 3.128, 8.525], ["Nb", 1.092, 6.653, 10.56], ["Nb", 1.055, 4.219, 6.509], ["Nb", 5.535, 7.853, 8.608], ["Nb", 3.295, 6.675, 6.452], ["Si", 5.584, 2.977, 11.208], ["Si", 1.006, 4.405, 12.033], ["Si", 3.272, 1.882, 9.143], ["Si", 3.317, 6.74, 11.949], ["Si", 5.445, 7.866, 11.353], ["Si", 1.144, 1.835, 7.87], ["Nb", 5.211, 5.285, 12.595], ["Nb", 1.378, 2.05, 10.727], ["Si", 1.218, 9.022, 9.102], ["Si", 5.372, 3.207, 5.744], ["Si", 3.295, 9.062, 7.812], ["Si", 3.294, 4.305, 5.065], ["Si", 5.532, 7.909, 5.878], ["Si", 1.057, 6.556, 5.097], ["Nb", 3.332, 8.958, 10.475], ["Nb", 3.258, 2.049, 6.485], ["Nb", 1.196, 8.787, 6.458], ["Nb", 5.393, 5.615, 4.626], ["Si", 3.639, 2.056, 12.145], ["Si", 2.95, 4.052, 13.298], ["Si", 0.2, 7.202, 13.214], ["Si", 6.39, 0.555, 9.375], ["Si", 4.816, 0.571, 7.763], ["Si", 1.773, 8.591, 12.394]], "their_moments_muB": [0.0, 0.0, 0.0, 0.0, 0.0, 0.0, 0.0, 0.0, 0.0, 0.0, 0.0, 0.0, 0.0, 0.0, 0.0, 0.0, 0.0, 0.0, 0.0, 0.0, 0.0, 0.0, 0.0, 0.0, 0.0, 0.0, 0.0]}, "notes_on_the_results": {"doubts": ["An atom moved by 1.0 Å from the ideal cut, so this has partly rebuilt itself, and may no longer have the named faces or the crystal's packing.", "It has moments in r²SCAN, unlike the bulk in these runs. r²SCAN tends to overestimate a metal's moments, so they may be too large or spurious.", "The methods differ by over half on the largest moment, which is part of their spread.", "Its moments gain only 7 meV, on few k-points, and weren't checked on denser ones, which removed some such gains in other wires."]}, "run_times": ["r²SCAN relaxation of a bulk crystal, in VASP, 2 runs (9 atoms): 94 to 308 s each on 16 vCPUs (AMD EPYC).", "r²SCAN bands of a bulk crystal, in VASP (9 atoms): 323 s on 32 vCPUs (AMD EPYC).", "PBEsol relaxation of a bulk crystal, in VASP, 2 runs (9 atoms): 70 to 167 s each on 16 vCPUs (AMD EPYC).", "PBEsol bands of a bulk crystal, in VASP (9 atoms): 148 s on 32 vCPUs (AMD EPYC).", "RPBE relaxation of a bulk crystal, in VASP, 2 runs (9 atoms): 39 to 211 s each on 16 vCPUs (AMD EPYC).", "RPBE bands of a bulk crystal, in VASP (9 atoms): 191 s on 32 vCPUs (Intel Xeon).", "PBEsol bands with spin–orbit coupling of a bulk crystal, in VASP (9 atoms): 907 s on 32 vCPUs (AMD EPYC).", "PBEsol relaxation of a wire, in VASP, which ended unfinished, 2 runs (36 atoms): 1,805 to 2,154 s each on 32 vCPUs (AMD EPYC, Intel Xeon).", "PBEsol relaxation of a wire, in VASP, 2 runs (36 atoms): 403 to 724 s each on 32 vCPUs (AMD EPYC).", "r²SCAN relaxation of a wire, in VASP, 2 runs (36 atoms): 1,181 to 2,479 s each on 32 vCPUs (AMD EPYC).", "r²SCAN single point of a wire, in VASP, 3 runs (36 atoms): 1,107 to 1,906 s each on 32 vCPUs (AMD EPYC).", "r²SCAN bands of a wire, in VASP (36 atoms): 4,924 s on 32 vCPUs (Intel Xeon).", "r²SCAN single point of a bulk crystal, in VASP (9 atoms): 82 s on 16 vCPUs (Intel Xeon).", "PBEsol bands of a wire, in VASP (36 atoms): 2,753 s on 32 vCPUs (AMD EPYC).", "PBEsol single point of a wire, in VASP (36 atoms): 541 s on 32 vCPUs (AMD EPYC).", "PBEsol single point of a bulk crystal, in VASP (9 atoms): 48 s on 16 vCPUs (AMD EPYC).", "RPBE bands of a wire, in VASP (36 atoms): 2,763 s on 32 vCPUs (Intel Xeon).", "RPBE single point of a wire, in VASP (36 atoms): 1,069 s on 32 vCPUs (Intel Xeon).", "RPBE single point of a bulk crystal, in VASP (9 atoms): 48 s on 16 vCPUs (AMD EPYC).", "PBEsol bands with spin–orbit coupling of a wire, in VASP (36 atoms): 6,934 s on 32 vCPUs (Intel Xeon)."]}